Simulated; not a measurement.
{"series": "Core levels after a step on bare Ir(111): RuL₂ dissociates at its bond to L", "what_changes": "the ligand L", "about": "These values are gathered from the members' own records, and the series may have further members that aren't given here. A pair of members is compared in the methods that have both. The methods disagree on it if two put it in opposite orders, each by more than any stated margin, and it's otherwise too close to tell if one is within that margin. Signs are counted likewise. A percentage is null where the mean size is within the margin. Agreement between methods doesn't show that they're right.", "quantities": [{"quantity": "Ru 3d5/2 binding energy from the Fermi level, in eV", "methods_and_checks": ["Plane-wave PAW DFT in VASP 6.6.1, as the difference of total energies with and without a core hole, corrected on a surface for the hole's periodic images. Each functional takes the same structure, which r²SCAN+rVV10 in our DFT code relaxed, mostly from a learned potential's proposal. Each element's binding energies are tied to one measured line, so the functionals' agreement on their size shows little, and it's their changes between members that test them. The runs have a frozen core, and on our test molecules r²SCAN's 2p shifts of Al, Si, P and S were on average 6 to 7% larger than all-electron PySCF's, by up to 0.6 eV, and some metals' were off by as large a share or more. A small shift whose initial- and final-state parts nearly cancel can be off by a larger one. A member with unlike atoms of an element gives the sort that its note names. Unless the quantity names an element, that atom can be of another element from one member to the next, as the one that binds comes first. Outside metals each face has its own zero, its vacuum level, so a change of binding energy between faces includes that of their potentials, and spectra wouldn't show it as it stands. Members can differ in their site and coverage, and their own records have the known errors."], "members": [{"member": "Cp", "note": "3d5/2 of Ru in C5H5Ru, bonded to 5 C, and to 3 Ir of the surface; its sort is unchecked against measurements", "r²SCAN": 279.72, "RPBE": 279.7, "PBEsol": 279.69}, {"member": "EtCp", "note": "3d5/2 of Ru in C7H9Ru, bonded to 5 C, and to 4 Ir of the surface; its sort is unchecked against measurements", "r²SCAN": 279.7, "RPBE": 279.67, "PBEsol": 279.65}], "agreement": {"margin": 0.1, "all methods": {"on_each_member's_sign": {"agree": 2, "disagree": 0}, "on_each_pair's_order": {"agree": 0, "disagree": 0, "too_close_to_tell": 1}}, "RPBE against r²SCAN": {"on_each_member's_sign": {"agree": 2, "disagree": 0}, "on_each_pair's_order": {"agree": 0, "disagree": 0, "too_close_to_tell": 1}, "mean_difference": -0.025, "mean_absolute_difference_as_percent_of_the_mean_size": 0.0, "mean_absolute_difference_in_changes_between_members_as_percent_of_their_mean_size": null}, "PBEsol against r²SCAN": {"on_each_member's_sign": {"agree": 2, "disagree": 0}, "on_each_pair's_order": {"agree": 0, "disagree": 0, "too_close_to_tell": 1}, "mean_difference": -0.04, "mean_absolute_difference_as_percent_of_the_mean_size": 0.0, "mean_absolute_difference_in_changes_between_members_as_percent_of_their_mean_size": null}}}, {"quantity": "C 1s binding energy from the Fermi level, in eV", "methods_and_checks": ["Plane-wave PAW DFT in VASP 6.6.1, as the difference of total energies with and without a core hole, corrected on a surface for the hole's periodic images. Each functional takes the same structure, which r²SCAN+rVV10 in our DFT code relaxed, mostly from a learned potential's proposal. Each element's binding energies are tied to one measured line, so the functionals' agreement on their size shows little, and it's their changes between members that test them. The runs have a frozen core, and on our test molecules r²SCAN's 2p shifts of Al, Si, P and S were on average 6 to 7% larger than all-electron PySCF's, by up to 0.6 eV, and some metals' were off by as large a share or more. A small shift whose initial- and final-state parts nearly cancel can be off by a larger one. A member with unlike atoms of an element gives the sort that its note names. Unless the quantity names an element, that atom can be of another element from one member to the next, as the one that binds comes first. Outside metals each face has its own zero, its vacuum level, so a change of binding energy between faces includes that of their potentials, and spectra wouldn't show it as it stands. Members can differ in their site and coverage, and their own records have the known errors."], "members": [{"member": "Cp", "note": "1s of C in C5H5, bonded to H and 2 C, and to Ir of the surface; the mean of 1 at 283.91 and 4 at 284.31 in r²SCAN; its sort is unchecked against measurements", "r²SCAN": 284.23, "RPBE": 284.26, "PBEsol": 284.35}, {"member": "EtCp", "note": "1s of C in C7H9, bonded to H and 2 C, and to Ir of the surface; the mean of 1 at 283.86 and 3 at 284.21 in r²SCAN; its sort is unchecked against measurements", "r²SCAN": 284.12, "RPBE": 284.16, "PBEsol": 284.25}], "agreement": {"margin": 0.1, "all methods": {"on_each_member's_sign": {"agree": 2, "disagree": 0}, "on_each_pair's_order": {"agree": 0, "disagree": 0, "too_close_to_tell": 1}}, "RPBE against r²SCAN": {"on_each_member's_sign": {"agree": 2, "disagree": 0}, "on_each_pair's_order": {"agree": 0, "disagree": 0, "too_close_to_tell": 1}, "mean_difference": 0.035, "mean_absolute_difference_as_percent_of_the_mean_size": 0.0, "mean_absolute_difference_in_changes_between_members_as_percent_of_their_mean_size": 9.1}, "PBEsol against r²SCAN": {"on_each_member's_sign": {"agree": 2, "disagree": 0}, "on_each_pair's_order": {"agree": 0, "disagree": 0, "too_close_to_tell": 1}, "mean_difference": 0.125, "mean_absolute_difference_as_percent_of_the_mean_size": 0.0, "mean_absolute_difference_in_changes_between_members_as_percent_of_their_mean_size": 9.1}}}, {"quantity": "shift from the substrate's own line, of a surface atom that the species has changed, in eV", "methods_and_checks": ["Plane-wave PAW DFT in VASP 6.6.1, as the difference of total energies with and without a core hole, corrected on a surface for the hole's periodic images. Each functional takes the same structure, which r²SCAN+rVV10 in our DFT code relaxed, mostly from a learned potential's proposal. Each element's binding energies are tied to one measured line, so the functionals' agreement on their size shows little, and it's their changes between members that test them. The runs have a frozen core, and on our test molecules r²SCAN's 2p shifts of Al, Si, P and S were on average 6 to 7% larger than all-electron PySCF's, by up to 0.6 eV, and some metals' were off by as large a share or more. A small shift whose initial- and final-state parts nearly cancel can be off by a larger one. A member with unlike atoms of an element gives the sort that its note names. Unless the quantity names an element, that atom can be of another element from one member to the next, as the one that binds comes first. Outside metals each face has its own zero, its vacuum level, so a change of binding energy between faces includes that of their potentials, and spectra wouldn't show it as it stands. Members can differ in their site and coverage, and their own records have the known errors."], "members": [{"member": "Cp", "note": "4f7/2 of surface Ir bonded to 9 Ir, and to C of the species; its sort is unchecked against measurements", "r²SCAN": -0.28, "RPBE": -0.27, "PBEsol": -0.27}, {"member": "EtCp", "note": "4f7/2 of surface Ir bonded to 9 Ir, and to C of the species; its sort is unchecked against measurements", "r²SCAN": -0.32, "RPBE": -0.31, "PBEsol": -0.31}], "agreement": {"margin": 0.1, "all methods": {"on_each_member's_sign": {"agree": 2, "disagree": 0}, "on_each_pair's_order": {"agree": 0, "disagree": 0, "too_close_to_tell": 1}}, "RPBE against r²SCAN": {"on_each_member's_sign": {"agree": 2, "disagree": 0}, "on_each_pair's_order": {"agree": 0, "disagree": 0, "too_close_to_tell": 1}, "mean_difference": 0.01, "mean_absolute_difference_as_percent_of_the_mean_size": 3.3, "mean_absolute_difference_in_changes_between_members_as_percent_of_their_mean_size": null}, "PBEsol against r²SCAN": {"on_each_member's_sign": {"agree": 2, "disagree": 0}, "on_each_pair's_order": {"agree": 0, "disagree": 0, "too_close_to_tell": 1}, "mean_difference": 0.01, "mean_absolute_difference_as_percent_of_the_mean_size": 3.3, "mean_absolute_difference_in_changes_between_members_as_percent_of_their_mean_size": null}}}]}